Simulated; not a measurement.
{"material": "amorphous SiO₂/largely crystalline HfO₂ with an oxide layer of 50% B and 50% Mg", "family": "dipole layers between amorphous silica and largely crystalline hafnia", "design": {"dopant": "Mg", "codopant": "B", "share": 50}, "added_cations_1e14_per_cm2": {"B": 3.63, "Mg": 3.63}, "method": "Learned potentials made this structure. NEP89 quenched the two films, and PET-MAD relaxed them, and then, with every mass set to 25 u, melted the middle of the stack at 5000 K, held it at 3200 K for 4.5 ps, cooled it to 1400 K in 9 ps and then to 100 K, and relaxed it. r²SCAN at 500 eV (PAW, Γ point, dipole correction) then relaxed it for up to 12 steps, towards 0.12 eV/Å. Atoms tagged 0 stayed where the potentials put them, and those tagged 2 moved as one body. The undoped stacks' and crystalline oxides' values were calculated beforehand in the DFT code, with the same PAW files. A threshold shift is the vacuum step of a blank, which is the same stack with a layer of HfO₂, less this stack's.", "check_against_measurements": "This method missed its check: for six elements, differences between mean shifts were 0.32 V off, where 0.25 was allowed and predicting no change gives 0.44. That supports a large change's direction, and not its size. The other quantities are unchecked.", "limits": "There is no silicon channel, gate metal or fixed charge, and the layer was put at the interface by hand. The potentials have no explicit long-range electrostatics. PET-MAD's energies favour large dipoles more than r²SCAN's do, so it probably exaggerates differences between layers. The slab's free faces can set its gap. The melt's height is fixed by an assumed volume for each oxide, which the added thickness mostly repeats.", "note": "This is one small glass. Its step scatters from glass to glass by 0.6 to 1.2 V, depending on the layer, so only the mean of many is a prediction. A state's shares are as the DFT code divides it among the atoms, and another division would give other shares.", "zero_of_the_shifts": "The blank only adds HfO₂ to HfO₂, which should shift nothing, yet its vacuum step lies 0.26 ± 0.05 V from that of the stack with no layer, for an unknown cause. So the zero of these shifts is unsure by about that much, and those from the blank were mostly more negative than the measured ones. This layer's mean shift is negative from the blank and positive from the stack with no layer, so the calculation doesn't show which way it moves a threshold.", "threshold_shift_of_all_cells_V": {"mean": -0.23, "standard_error": 0.079, "cells": 127, "mean_from_the_stack_with_no_layer": 0.039}, "r2SCAN": {"vacuum_step_hafnia_less_silica_eV": -1.535, "slab_gap_eV": 3.483, "highest_filled_state_shares": {"O": 0.95, "Si": 0.03, "Hf": 0.0, "B": 0.0, "Mg": 0.02}, "lowest_empty_state_shares": {"O": 0.39, "Si": 0.01, "Hf": 0.6, "B": 0.0, "Mg": 0.0}, "threshold_shift_V": -0.32, "largest_force_left_eV_per_angstrom": 0.107, "dopants": {"B": {"effective_coordination_number": 3.06, "oxygen_bond_angstrom": 1.398, "share_of_its_oxygens_on_Si": 0.25, "share_of_its_oxygens_on_Hf": 0.75}, "Mg": {"effective_coordination_number": 3.61, "oxygen_bond_angstrom": 1.993, "share_of_its_oxygens_on_Si": 0.62, "share_of_its_oxygens_on_Hf": 0.56}}, "Si_O_Si_bridges": 38, "oxygens_on_one_Si": 20, "O_O_bonds": 0}, "structure_from_the_learned_potentials": {"cell_angstrom": [10.5, 10.5, 28.0], "elements": "O O O O O O O O O O Si O O Si O Si O Si Si Si O O Si O Si Si O O O O O O O O O Si Si Si Si O O O O Si Si Si Si O O O O O O Si O Si Si Si O Si Si O O O Si O O O O O O O Hf O O Hf O O O Hf Hf O Hf O Hf Hf Hf Hf O Hf O O Hf O O O Hf Hf Hf O O O O O O O O O O O O Hf Hf O Hf Hf O O O Hf O O Hf O O O O O Hf O O O O O O Hf O O Hf O O O O Hf O O B Mg O O B Mg O O Mg B O Mg O O B O", "tags": "000000101001100110010111001110000001011111110011010100101011101010111111111211222211112211212122112222211112221211221211111121212122122122112222111111111111111111", "positions_angstrom": [[5.554, 1.892, 6.099], [6.562, 4.452, 5.591], [10.26, 9.547, 7.537], [0.335, 1.472, 8.655], [4.855, 10.169, 7.464], [3.696, 0.195, 5.123], [0.227, 2.96, 13.109], [0.95, 10.071, 5.21], [0.325, 8.13, 12.334], [6.982, 8.707, 7.565], [5.445, 3.518, 6.394], [9.75, 5.908, 16.938], [4.235, 0.802, 11.514], [2.313, 3.588, 6.027], [0.058, 5.784, 7.802], [3.646, 6.939, 9.604], [0.546, 8.151, 17.263], [0.138, 5.9, 6.188], [1.889, 1.726, 8.259], [1.936, 8.346, 18.023], [4.656, 7.613, 8.369], [2.172, 6.676, 9.009], [2.56, 5.496, 19.205], [8.029, 3.716, 9.321], [2.177, 0.62, 5.583], [10.296, 10.442, 8.865], [5.812, 4.565, 12.369], [2.678, 3.004, 11.972], [9.277, 1.893, 11.282], [8.821, 9.131, 5.506], [3.919, 3.954, 5.936], [5.776, 3.847, 7.983], [0.394, 7.495, 5.838], [2.238, 0.575, 7.192], [6.264, 9.827, 5.323], [5.597, 10.487, 11.158], [7.304, 8.705, 5.951], [3.552, 2.2, 10.907], [0.76, 5.803, 9.266], [3.107, 2.294, 17.24], [8.74, 0.278, 9.268], [6.309, 5.514, 10.038], [3.644, 7.883, 10.964], [3.746, 7.437, 12.543], [7.601, 5.665, 6.034], [6.919, 4.729, 8.787], [8.371, 0.616, 10.804], [5.845, 9.618, 12.507], [7.612, 5.646, 7.656], [3.925, 5.509, 10.386], [9.173, 5.46, 5.587], [8.867, 9.828, 11.699], [2.057, 3.175, 7.575], [10.387, 9.056, 5.994], [0.504, 9.809, 10.181], [5.102, 0.3, 5.98], [5.207, 4.632, 10.839], [5.566, 8.991, 8.329], [0.819, 4.316, 9.815], [0.04, 9.641, 11.765], [9.213, 2.496, 12.867], [7.103, 7.134, 5.496], [5.306, 7.149, 13.035], [1.957, 2.213, 5.161], [10.055, 6.678, 11.853], [1.336, 4.87, 5.677], [5.696, 9.522, 9.859], [8.529, 6.847, 12.277], [3.1, 8.642, 13.421], [10.295, 6.706, 10.237], [2.771, 1.652, 9.594], [6.84, 1.006, 11.013], [3.652, 2.3, 15.339], [1.644, 3.14, 15.093], [8.646, 6.976, 19.222], [1.325, 7.225, 21.345], [5.288, 8.94, 15.402], [7.542, 4.595, 18.35], [8.325, 5.86, 22.82], [10.075, 4.56, 22.449], [4.828, 1.976, 21.348], [4.828, 5.857, 22.817], [9.638, 5.201, 18.747], [8.341, 1.305, 19.306], [0.584, 1.193, 14.601], [5.13, 8.533, 17.326], [6.573, 9.809, 22.447], [6.578, 4.564, 22.447], [0.45, 5.514, 12.502], [6.456, 0.891, 18.672], [6.574, 8.337, 21.055], [3.848, 4.827, 18.605], [1.324, 1.975, 21.349], [1.874, 7.048, 19.124], [1.324, 8.665, 22.87], [8.323, 0.607, 22.824], [4.513, 10.108, 14.089], [10.119, 0.991, 18.437], [10.073, 9.811, 22.448], [3.076, 3.086, 21.063], [10.075, 3.087, 21.061], [8.322, 8.666, 22.867], [4.829, 3.417, 22.874], [6.95, 9.492, 18.111], [0.479, 9.686, 15.326], [0.293, 1.542, 16.649], [6.712, 7.12, 17.117], [4.822, 0.607, 22.819], [10.075, 8.336, 21.058], [3.075, 8.338, 21.057], [9.335, 3.226, 18.054], [8.325, 7.225, 21.342], [4.992, 5.52, 14.365], [0.658, 6.588, 15.048], [4.824, 7.225, 21.343], [3.076, 4.56, 22.45], [1.285, 1.889, 19.203], [1.326, 5.856, 22.818], [4.637, 10.385, 17.928], [5.672, 5.601, 18.126], [9.501, 9.86, 17.335], [4.974, 7.223, 19.081], [8.313, 8.109, 17.653], [5.246, 1.284, 14.801], [8.326, 3.418, 22.874], [1.846, 9.826, 18.66], [10.072, 5.808, 20.862], [2.737, 0.694, 14.589], [8.325, 1.974, 21.349], [4.842, 1.929, 19.328], [1.324, 3.414, 22.877], [3.068, 0.559, 20.863], [1.225, 4.662, 18.733], [3.075, 5.81, 20.863], [10.071, 0.558, 20.864], [3.121, 0.963, 18.736], [4.825, 8.665, 22.871], [6.572, 0.559, 20.863], [1.813, 4.265, 13.269], [4.889, 5.623, 16.312], [1.322, 0.606, 22.822], [6.577, 5.809, 20.86], [6.578, 3.087, 21.06], [3.074, 9.812, 22.448], [9.313, 7.96, 15.829], [4.832, 3.108, 10.473], [10.17, 6.754, 15.893], [1.26, 8.258, 14.14], [6.872, 4.837, 14.374], [3.11, 6.048, 13.127], [7.93, 3.331, 17.892], [1.31, 3.18, 17.164], [9.087, 1.405, 14.033], [0.746, 0.117, 12.786], [9.777, 3.211, 9.721], [10.321, 9.082, 16.379], [7.029, 2.427, 17.465], [7.055, 7.974, 12.543], [8.032, 3.588, 12.683], [3.853, 3.938, 14.241], [6.998, 4.318, 13.139], [3.185, 8.097, 17.085]]}, "structure_after_r2SCAN": {"cell_angstrom": [10.5, 10.5, 28.0], "elements": "O O O O O O O O O O Si O O Si O Si O Si Si Si O O Si O Si Si O O O O O O O O O Si Si Si Si O O O O Si Si Si Si O O O O O O Si O Si Si Si O Si Si O O O Si O O O O O O O Hf O O Hf O O O Hf Hf O Hf O Hf Hf Hf Hf O Hf O O Hf O O O Hf Hf Hf O O O O O O O O O O O O Hf Hf O Hf Hf O O O Hf O O Hf O O O O O Hf O O O O O O Hf O O Hf O O O O Hf O O B Mg O O B Mg O O Mg B O Mg O O B O", "tags": "000000101001100110010111001110000001011111110011010100101011101010111111111211222211112211212122112222211112221211221211111121212122122122112222111111111111111111", "positions_angstrom": [[5.554, 1.892, 6.099], [6.562, 4.452, 5.591], [10.26, 9.547, 7.537], [0.335, 1.472, 8.655], [4.855, 10.169, 7.464], [3.696, 0.195, 5.123], [0.115, 3.115, 12.994], [0.95, 10.071, 5.21], [0.214, 8.252, 12.331], [6.982, 8.707, 7.565], [5.445, 3.518, 6.394], [9.552, 6.148, 16.782], [4.223, 0.87, 11.517], [2.313, 3.588, 6.027], [0.058, 5.784, 7.802], [3.596, 7.016, 9.566], [0.323, 8.369, 17.186], [0.138, 5.9, 6.188], [1.889, 1.726, 8.259], [1.754, 8.591, 17.861], [4.656, 7.613, 8.369], [2.132, 6.757, 8.962], [2.417, 5.748, 19.035], [8.038, 3.738, 9.327], [2.177, 0.62, 5.583], [10.296, 10.442, 8.865], [5.697, 4.672, 12.349], [2.617, 3.038, 11.957], [9.194, 2.017, 11.217], [8.821, 9.131, 5.506], [3.919, 3.954, 5.936], [5.776, 3.847, 7.983], [0.394, 7.495, 5.838], [2.238, 0.575, 7.192], [6.264, 9.827, 5.323], [5.591, 10.569, 11.097], [7.304, 8.705, 5.951], [3.507, 2.256, 10.896], [0.736, 5.895, 9.268], [2.967, 2.534, 17.115], [8.735, 0.318, 9.218], [6.275, 5.528, 10.008], [3.557, 8.019, 10.872], [3.661, 7.613, 12.453], [7.601, 5.665, 6.034], [6.919, 4.729, 8.787], [8.323, 0.73, 10.719], [5.869, 9.774, 12.473], [7.612, 5.646, 7.656], [3.876, 5.612, 10.378], [9.173, 5.46, 5.587], [8.802, 9.965, 11.654], [2.057, 3.175, 7.575], [10.387, 9.056, 5.994], [0.486, 9.821, 10.178], [5.102, 0.3, 5.98], [5.139, 4.711, 10.811], [5.566, 8.991, 8.329], [0.832, 4.43, 9.88], [-0.037, 9.752, 11.742], [9.1, 2.632, 12.792], [7.103, 7.134, 5.496], [5.22, 7.309, 12.927], [1.957, 2.213, 5.161], [9.96, 6.815, 11.804], [1.336, 4.87, 5.677], [5.692, 9.532, 9.856], [8.426, 6.957, 12.185], [3.038, 8.847, 13.305], [10.262, 6.83, 10.196], [2.767, 1.65, 9.591], [6.784, 1.121, 10.863], [3.544, 2.507, 15.228], [1.527, 3.323, 14.966], [8.468, 7.219, 19.059], [1.158, 7.468, 21.175], [5.162, 9.183, 15.255], [7.392, 4.81, 18.212], [8.158, 6.102, 22.65], [9.908, 4.803, 22.279], [4.66, 2.219, 21.178], [4.66, 6.099, 22.647], [9.469, 5.445, 18.58], [8.174, 1.56, 19.142], [0.498, 1.37, 14.494], [4.962, 8.757, 17.155], [6.406, 10.052, 22.277], [6.411, 4.806, 22.278], [0.334, 5.658, 12.474], [6.304, 1.115, 18.488], [6.407, 8.579, 20.885], [3.71, 5.062, 18.462], [1.157, 2.217, 21.179], [1.749, 7.3, 18.964], [1.157, 8.908, 22.7], [8.156, 0.85, 22.654], [4.423, 10.362, 13.926], [9.96, 1.224, 18.274], [9.906, 10.053, 22.278], [2.909, 3.328, 20.893], [9.908, 3.329, 20.891], [8.155, 8.908, 22.697], [4.662, 3.659, 22.704], [6.789, 9.721, 17.925], [0.415, 9.88, 15.244], [0.192, 1.75, 16.522], [6.56, 7.347, 16.982], [4.655, 0.85, 22.65], [9.908, 8.579, 20.888], [2.908, 8.58, 20.888], [9.192, 3.461, 17.869], [8.158, 7.467, 21.172], [4.868, 5.723, 14.275], [0.568, 6.805, 14.981], [4.657, 7.467, 21.173], [2.909, 4.803, 22.28], [1.124, 2.133, 19.047], [1.159, 6.098, 22.648], [4.468, 10.609, 17.768], [5.539, 5.847, 18.003], [9.322, 10.113, 17.16], [4.797, 7.465, 18.932], [8.165, 8.337, 17.472], [5.147, 1.528, 14.667], [8.159, 3.66, 22.704], [1.659, 10.068, 18.503], [9.905, 6.05, 20.692], [2.646, 0.893, 14.486], [8.158, 2.216, 21.179], [4.69, 2.149, 19.162], [1.158, 3.657, 22.707], [2.901, 0.801, 20.693], [1.072, 4.925, 18.573], [2.908, 6.052, 20.693], [9.904, 0.801, 20.694], [2.965, 1.184, 18.577], [4.658, 8.907, 22.701], [6.405, 0.801, 20.693], [1.714, 4.407, 13.145], [4.712, 5.907, 16.207], [1.155, 0.848, 22.652], [6.41, 6.051, 20.69], [6.411, 3.33, 20.89], [2.907, 10.054, 22.278], [9.175, 8.196, 15.645], [4.757, 3.188, 10.449], [10.028, 6.99, 15.753], [1.227, 8.441, 14.084], [6.754, 5.014, 14.343], [2.991, 6.248, 13.042], [7.787, 3.555, 17.721], [1.171, 3.407, 17.026], [8.998, 1.532, 13.947], [0.688, 0.258, 12.711], [9.811, 3.293, 9.688], [10.16, 9.307, 16.246], [6.888, 2.652, 17.283], [7.0, 8.12, 12.514], [7.901, 3.703, 12.664], [3.723, 4.153, 14.159], [6.878, 4.447, 13.128], [2.99, 8.37, 16.9]]}, "run_times": ["melt and quench of 2 cells with the learned potential PET-MAD, 64 runs (162 atoms): 2,674 to 4,575 s each on 4 vCPUs (AMD EPYC, Intel Xeon).", "r²SCAN relaxation, 128 runs (162 atoms): 99 to 1,332 s each on 16 vCPUs (AMD EPYC, Intel Xeon).", "HSE06 single point, 4 runs (162 atoms): 365 to 832 s each on 16 vCPUs (AMD EPYC, Intel Xeon)."]}